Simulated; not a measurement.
{"formula": "PtN2", "space_group": "Pa-3", "property": "point defect", "of": {"defect": "O on N's site"}, "method": {"name": "HSE06 supercell at one k-point, with the atoms held where r²SCAN left them after a search in PBEsol, and corrected for its size", "program": "VASP 6.6.1, with our DFT code for the band gap and the permittivities, our DFT code for the step to the valence-band top, and pydefect 0.10.1 for the correction", "known_error": "Twenty donors' levels were 0.13 eV from measured ones on average, but the eight deeper than 0.1 eV were 0.3 off and the worst 1.2. Any check of this hybrid's levels against measurement, here or in the notes, used r²SCAN's step from the supercell's highest filled level to the valence-band top. None was repeated with the hybrid's own step, which is used here. That step is calculated in our DFT code, and is taken to be the same in VASP."}, "notes": ["Charges from +1 to −1 were calculated, in a supercell of 96 atoms whose images lie 9.6 Å apart. There, at one mean-value k-point, away from Γ, VASP relaxed ten defect structures with PBEsol, and then, with r²SCAN, the best at each charge that the defect held. A relaxation stops, often at its first step in the second functional, once it is predicted to gain under 4 meV more in the first or 8 meV in the second, and that gain is counted. One that runs out of steps may have up to 50 meV left. The size correction (after Kumagai and Oba) uses a static permittivity of 19.2.", "Only the nearest neighbours are listed, so longer bonds may be left out.", "In such a compound of Pt, HSE06's gap may be too wide as well as too narrow, and the levels' depths err with it.", "The remaining notes are on the crystal's structure and ground state.", "The gap in r²SCAN is typically 20 to 30% too narrow, by our tests."], "caution": "The crystal's structure or ground state is in some doubt; see the notes after the results.", "structure": {"cell": {"a": 4.82}, "sites": [["Pt", "4a", 0, 0, 0], ["N", "8c", 0.4151, 0.4151, 0.4151]], "relaxed_in": "r²SCAN", "starting_structure": "a calculated one from the Open Quantum Materials Database"}, "values": {"host_band_gap_eV": 2.45, "stable_charges": [1, 0], "transition_levels": [{"charges": "+1/0", "above_valence_band_eV": 1.55, "below_conduction_band_eV": 0.9}]}, "ground_state": {"method": "r²SCAN", "program": "our DFT code", "energy_above_hull_meV_per_atom": 359, "magnetic_order": "none"}, "notes_on_the_results": {"notes": ["VASP then ran HSE06 on three of the defect's structures and on the perfect cell, with the atoms held. Those are the states that were stable in r²SCAN or might become so, and the hybrid hasn't tested any other charge. The valence-band top is the perfect cell's highest level, moved by HSE06's own step from its k-point to the true top, and the gap of 2.4 eV is HSE06's by our DFT code. These values leave out spin–orbit coupling, which narrows the ground state's gap by 0.02 eV. The step from the perfect cell's highest filled level to the valence-band top is 0.53 eV, by two HSE06 runs in our DFT code on r²SCAN's structures: the perfect supercell at its one k-point, and the crystal's own cell on a k-mesh. Having only one k-point shifts that level, usually downwards through the exact exchange, and counting the step from it cancels that error.", "As the Fermi level rises through the gap, the defect's charge goes from +1 to 0. (+1/0) lies 1.55 eV above the valence-band top and 0.90 eV below the conduction-band bottom. No negative state was found to be stable in the gap (though the crossing (0/−1) lies only 0.05 eV inside the conduction band).", "Counting from the valence-band top, the study from r²SCAN's energies, in the same gap, has (+1/0) at 1.50 eV; (0/−1) at 2.44 eV. That study's figures are by VASP.", "At a charge of +1, it has 1 N at 1.49 Å, where N had 1 N at 1.42 Å. At a charge of 0, with one unpaired electron and 68% of the atoms' spin on one N, it has 3 Pt at 2.03 Å and 1 N at 2.10 Å, where N had 1 N at 1.42 Å and 3 Pt at 2.08 Å, and lies 0.3 Å off the site.", "The remaining notes are on the crystal's structure and ground state.", "Learned potentials relaxed some other structures of this formula and put them higher, and DFT didn't calculate them, so one may still be lower."]}, "run_times": {"this_property": ["Our DFT code, r²SCAN single point (12 atoms, 5×5×5 k-mesh): 3 s on 4 vCPUs (AMD EPYC 9R45).", "Our DFT code, HSE06 single point with band energies (12 atoms, 5×5×5 k-mesh, bands at 2 k-points): 32 s on 16 vCPUs (AMD EPYC).", "Our DFT code, r²SCAN single point with band energies (12 atoms, 250 k-points, bands at 4 k-points): 4 s on 4 vCPUs (AMD EPYC 9R45).", "Our DFT code, r²SCAN DFPT Γ-point phonons, permittivity and Born charges with their ground state (12 atoms, 128 k-points, 432-point k-mesh for the density and further k-points of its own for the field's response): 42 s on 4 vCPUs (AMD EPYC 9R45).", "pydefect, finite-size charge corrections, 11 runs: 3 to 4 s each on 4 vCPUs (AMD EPYC), summing to 40 s.", "Our DFT code, HSE06 single point of the perfect supercell for the step to the valence-band top (96 atoms, 1 k-point): 55 s on 16 vCPUs (Intel Xeon).", "Our DFT code, HSE06 single point with band edges for the step to the valence-band top (12 atoms, 125 k-points): 67 s on 16 vCPUs (Intel Xeon).", "Its runs, timed or not, include those on the perfect crystal, and the semilocal search for the defect's structures."]}}